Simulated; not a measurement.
{"step": "H2O* + Cl* → HCl* + OH*", "face": "θ-CuAl₂(001)", "about": "Part of a network of reactions for the thermal atomic layer deposition of CuAl2 on itself. The slab was cut from the crystal at rev-vdW-DF2's lattice (a = 6.044, c = 4.870 Å), and is 7.1 Å thick, with its lowest 55% of atoms held and Al outermost. In rev-vdW-DF2 it had the lowest surface energy of 29 endings of 9 low-index faces that aren't polar, each in its smallest cell, at chemical potentials midway between those of the film's equilibria with its two neighbouring solids. In rev-vdW-DF2's tests of this slab with Cl, CO and an adatom, a finer k-mesh than the energies' moved an energy of adsorption by up to 0.07 eV (5.8%), a wider cell (where the site was the same) by 0.02 eV (1.8%), and more held layers by 0.10 eV (8.0%), where the percentages are of those energies' mean size. The film is taken to be this form of the crystal, though it may grow in another, or be amorphous.", "method": "Plane-wave PAW DFT in our DFT code. rev-vdW-DF2 made the structures and vibrations, from starts that learned potentials proposed, and r²SCAN+rVV10, optB88-vdW and RPBE are single points on those structures. optB88-vdW is close kin to rev-vdW-DF2, so their agreement shows little, and RPBE has no dispersion, so it binds large fragments too weakly. A star marks what is adsorbed. Each fragment is alone in its cell on a clean face, where a film that grows is crowded and rough. Energies are electronic, with no zero-point energy unless they say so. The slab is Al64Cu24, with its lowest 48 atoms held, in a cell of 1.46 nm² by 22.5 Å, with a dipole correction. Its k-mesh is 3×3 for structures and 3×3 for energies, which are extrapolated from a Gaussian smearing of 0.2 eV. Each energy had a search for lower electronic states. rev-vdW-DF2's also tested for a magnet, and the other methods have spin only where it found one. Wavenumbers are with the slab held still, so by the reduced mass the stretch of a bond to one of its atoms is too low, by up to about half where that atom is much the lighter. Reactants and products are each at their lowest found, and apart, from runs that aren't among those timed here. Atoms count as bonded within 1.22 times the sum of their covalent radii plus 0.1 Å, and hollows of different stacking aren't told apart.", "search": "The learned potential PET-MAD began 18 scans and 40 guesses with the bonds half made, and refined the lowest, which it also tried at 24 other places. Another learned potential climbed from 32 copies of the lowest tops. DFT tried 2 of the lowest paths, and a lower one may exist. Moves between sites and conformers are taken to be faster than the step. One calculator jumped between all these structures, which is the likely cause of any warning on its trajectory's energy.", "known_errors": ["Against 15 barriers of small molecules on Ru, Rh, Ir and NiAl, derived from measurements (three are those of functionals that match molecular beams, one of them RPBE), the mean absolute error was 0.41 eV (46% of the mean size) in rev-vdW-DF2, 0.50 (55%) in r²SCAN+rVV10, 0.35 (39%) in optB88-vdW and 0.16 (18%) in RPBE. On average rev-vdW-DF2 put the 7 from the gas 0.56 eV (77%) too low, the 5 splittings on the surface 0.29 eV (31%) too low and the 3 recombinations 0.28 eV (22%) too high. In rev-vdW-DF2, 29 differences between them of over 0.2 eV (0.87 on average) were 58% off, and 86% had the right sign. So rev-vdW-DF2 missed our pass mark (0.2 eV and 25%, with differences under 50% off and 85% right in sign). RPBE met it. Trends between faces are barely tested. No measured case had a halogen, a precursor or a large ligand, or was on Mo or a silicide.", "A random 162 steps were searched again on PET-MAD alone, about three times as hard and from another seed. In rev-vdW-DF2 its top was over 0.1 eV lower (about 14% of a typical barrier) in 24, and that much higher in 11. Only 10 of the lower ones were converged saddles that lead to the products, and those were at most 0.5 eV lower.", "As a test of the program alone, VASP made r²SCAN+rVV10 single points on the same structures for 1099 steps of smaller fragments without spin. Its barriers differed from our DFT code's by a mean 0.004 eV (0.6% of their mean size), and by at most 0.03."], "outcome": "The top is a saddle that was converged on DFT's forces, with a negative curvature along its mode. DFT relaxations from its two sides gave the structures before and after it. Those could stop at 0.05 eV/Å, so either may be a shelf and no true minimum.", "top_above_the_reactants_eV": {"rev-vdW-DF2": 0.56, "r²SCAN+rVV10": 0.45, "optB88-vdW": 0.6, "RPBE": 0.77, "range": "0.32 eV, 54% of their mean size (0.15 eV without RPBE)"}, "reaction_energy_eV": {"rev-vdW-DF2": 0.49, "r²SCAN+rVV10": 0.37, "optB88-vdW": 0.5, "RPBE": 0.5, "range": "0.13 eV, 28% of their mean size (0.13 eV without RPBE)", "signs": "agree"}, "rates": {"about": "By transition-state theory, at kT/h over the highest in free energy of the top and the two sides, with no tunnelling, diffusion or count of equivalent paths. Where two fragments meet, a constant is per site, and is to be multiplied by both coverages. The adsorbate's atoms vibrate harmonically on a rigid slab, with imaginary modes and those under 50 cm⁻¹ raised to that, which understates the entropy of what is loosely bound.", "°C": [200, 300, 400], "forward": {"rev-vdW-DF2_zero_point_change_to_the_top_eV": -0.12, "rev-vdW-DF2_prefactor_over_the_top_at_300_°C_per_s": "5.9e+11", "log10_rate_constant_per_s": {"rev-vdW-DF2": [7.1, 7.9, 8.5], "r²SCAN+rVV10": [8.3, 8.9, 9.3], "optB88-vdW": [6.7, 7.5, 8.1], "RPBE": [4.9, 6.1, 6.9], "range": [3.4, 2.8, 2.4], "range_without_RPBE": [1.6, 1.4, 1.2]}}, "backward": {"rev-vdW-DF2_zero_point_change_to_the_top_eV": -0.01, "rev-vdW-DF2_prefactor_over_the_top_at_300_°C_per_s": "4.5e+11", "log10_rate_constant_per_s": {"rev-vdW-DF2": [11.1, 11.2, 11.2], "r²SCAN+rVV10": [11.0, 11.1, 11.1], "optB88-vdW": [10.8, 10.9, 11.0], "RPBE": [9.0, 9.4, 9.7], "range": [2.1, 1.8, 1.5], "range_without_RPBE": [0.3, 0.3, 0.2]}}}, "in_rev-vdW-DF2": {"apart": {"H2O*": "O to 1 Al", "Cl*": "Cl to 1 Al", "HCl*": "no bond to the slab", "OH*": "O to 2 Al"}, "along_the_path": {"before": {"eV_against_the_top_on_the_structures_mesh": -0.87, "parting_O1–H3_Å": 1.01, "forming_H3–Cl4_Å": 2.0, "bonded": "O to 1 Al; Cl to 1 Al"}, "top": {"eV_against_the_top_on_the_structures_mesh": 0.0, "parting_O1–H3_Å": 1.31, "forming_H3–Cl4_Å": 1.49, "bonded": "O to 2 Al; Cl to 1 Al"}, "after": {"eV_against_the_top_on_the_structures_mesh": -0.06, "parting_O1–H3_Å": 1.84, "forming_H3–Cl4_Å": 1.32, "bonded": "O to 2 Al"}}, "at_the_top": {"bonds_to_the_slab_Å": {"O1–Al(s)": [2.04, 2.04], "Cl4–Al(s)": [2.53]}, "own_bonds_Å": {"O1–H2": 0.99, "H3–Cl4": 1.49}, "bader_charge_e": -1.03, "bader_charges_e": {"O1": -1.44, "H2": 0.56, "H3": 0.48, "Cl4": -0.64}, "work_function_eV": {"clean": 4.06, "with_it": 3.93}, "largest_move_of_a_slab_atom_Å": 0.24, "wavenumbers_cm-1": "216i 58 121 148 193 366 625 697 833 910 1229 3442", "structure_Å": "O1 0.00 0.00 1.29; H2 -0.59 0.59 1.82; H3 0.76 -0.76 2.03; Cl4 1.74 -1.74 2.58; Al(s) -1.02 -1.09 -0.10; Al(s) 1.09 1.02 -0.10; Al(s) 2.21 -2.21 0.13"}}, "notes_on_the_results": {"doubts": ["The minimum just before the top, with the reactants side by side, lies 0.29 eV below them apart, so the barrier from there is that much higher."]}, "run_times": ["a search for a fragment's poses with the learned potential PET-MAD (91 atoms): 176 s on 16 vCPUs (AMD EPYC).", "a search for a step's saddles with the learned potential PET-MAD (92 atoms): 2,223 s on 16 vCPUs (AMD EPYC).", "rev-vdW-DF2 search for a saddle and its ends in our DFT code, with the learned potential PET-MAD choosing the steps (92 atoms): 949 s on 16 vCPUs (AMD EPYC).", "rev-vdW-DF2 relaxation of a slab in our DFT code (88 atoms): 45 s on 16 vCPUs (AMD EPYC).", "rev-vdW-DF2 single point on a slab in our DFT code, with a search for lower electronic states, 3 runs (88 to 92 atoms): 23 to 245 s each on 16 vCPUs (AMD EPYC).", "r²SCAN+rVV10 single point on a slab in our DFT code, with a search for lower electronic states, 2 runs (88 to 92 atoms): 96 to 165 s each on 16 vCPUs (AMD EPYC).", "optB88-vdW single point on a slab in our DFT code, with a search for lower electronic states, 2 runs (88 to 92 atoms): 29 to 59 s each on 16 vCPUs (AMD EPYC).", "RPBE single point on a slab in our DFT code, with a search for lower electronic states, 2 runs (88 to 92 atoms): 28 to 44 s each on 16 vCPUs (AMD EPYC).", "searches for saddles and their ends with a learned potential, and not DFT (92 atoms): 38 s on one shared H100.", "rev-vdW-DF2 force constants of an adsorbate by finite differences in our DFT code (92 atoms): 803 s on 16 vCPUs (AMD EPYC)."]}